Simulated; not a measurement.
{"formula": "SrCu2Si", "space_group": "P6_3/mmc", "property": "relaxed structure and formation energy", "method": {"name": "r²SCAN", "program": "dft", "known_error": "On alloys and other crystals with few anions or none in our tests, it missed measured formation enthalpies by 0.05 eV per atom and volumes by 1.5% on average. Its competing phases and elements may have used any of our builds. Put on one zero, their energies agreed within 0.13 meV per atom in nine of ten, but about one magnetic run in fifty ended in another state."}, "notes": ["A learned potential took the relaxation's first steps, and DFT finished it. No distortion of lower symmetry was looked for, except any that an order of spins or orbitals brings, so the crystal may be unstable against one.", "The hull is built from a list of measured and predicted phases of these elements, in the same method. Most of those were relaxed by a learned potential and then loosely by DFT, which in a few left the potential's cell as it was.", "In our tests the cohesive energies of 22 transition metals missed by 0.4 eV per atom on average, and a compound carries its elements' errors in proportion.", "The states at the Fermi level are averaged over about 0.1 eV.", "The formation energy is relative to fcc Sr (ferromagnetic in r²SCAN, unlike the real metal; the moments lower that metal by about 8 meV per Sr atom), fcc Cu and diamond Si.", "Our list of phases has no other structure of this formula, so none was compared."], "structure": {"cell": {"a": 4.126, "c": 10.596}, "sites": [["Sr", "2c", "1/3", "2/3", 0.25], ["Cu", "4f", "1/3", "2/3", 0.5353], ["Si", "2a", 0, 0, 0]], "relaxed_in": "r²SCAN", "before_relaxation": {"source": "a calculated one from the Alexandria database", "space_group": "P6_3/mmc", "cell": {"a": 4.162, "c": 10.64}, "sites": [["Sr", "2c", "1/3", "2/3", 0.25], ["Cu", "4f", "1/3", "2/3", 0.5375], ["Si", "2a", 0, 0, 0]]}}, "values": {"formation_energy_eV_per_atom": -0.319, "energy_above_hull_meV_per_atom": 4, "cohesive_energy_eV_per_atom": 3.88, "band_gap_eV": 0.0, "states_at_fermi_level_per_eV_per_atom": 0.34, "unenhanced_sommerfeld_coefficient_mJ_per_K2_per_mol_of_atoms": 0.8, "density_g_per_cm3": 5.16, "volume_Å3_per_atom": 19.52, "magnetic_order": "none", "dimensions_of_bonding": 3, "is_polar": false, "nearest_neighbours_Å": {"Cu–Si": 2.41, "Sr–Cu": 3.02}, "neighbours": {"Sr": "8 Cu (2 at 3.02 and 6 at 3.29 Å) and 6 Si at 3.56 Å", "Cu": "3 Si at 2.41 Å, 3 Cu at 2.50 Å and 4 Sr (1 at 3.02 and 3 at 3.29 Å)", "Si": "6 Cu at 2.41 Å and 6 Sr at 3.56 Å [distorted icosahedron]"}, "lowest_mixture_of_other_formulas": [{"formula": "Sr2Cu3Si2", "space_group": "R-3m", "share_of_atoms": 0.875, "formation_energy_eV_per_atom": -0.369, "structure_is_from": "our own calculations"}, {"formula": "Cu", "share_of_atoms": 0.125}], "energy_above_that_mixture_meV_per_atom": 4}, "notes_on_the_results": {"notes": ["The relaxed crystal is itself among the listed phases, one from Alexandria.", "No lower state came from starting with parallel spins."]}, "run_times": {"relaxation_and_ground_state": ["The learned potential PET-MAD, first guess at the structure, which DFT may not use (8 atoms): 15 s on 4 vCPUs (AMD EPYC).", "r²SCAN single point, 5 runs (8 atoms): from 8 s (324 k-points, light settings) to 20 s (720 k-points) on 4 vCPUs (AMD EPYC), summing to 71 s.", "r²SCAN relaxation (8 atoms, 324 k-points, 6 steps): 18 s on 4 vCPUs (AMD EPYC).", "r²SCAN single point with band energies (8 atoms, 400 k-points, bands at 138 k-points): 15 s on 4 vCPUs (AMD EPYC).", "Together these used 7.9 vCPU-minutes."]}}